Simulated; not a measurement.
{"material": "amorphous Al₈₁Nb₁₉ oxide", "family": "amorphous high-κ oxides", "design": {"base": "Al", "second": "Nb", "second_percent": 19, "third": null, "third_percent": 0, "fourth": null, "fourth_percent": 0, "nitrogen": 0}, "nominal_atomic_percent": {"Al": 30.11, "Nb": 7.06, "O": 62.83}, "method": "One cell of this glass, which learned potentials quenched from the melt and DFT then relaxed. One cell's values scatter about the glass's. Springs kept the hot anions from pairing. So fast a quench leaves more disorder than a real glass has, and the composition may really crystallise or unmix. VASP then calculated the cells in r²SCAN+rVV10 at one k-point, without spin. A cell counts as relaxed if no force is over 0.15 eV/Å. A learned potential proposes how the ions follow a strain or a field, and directions in which it slides are pinned. That can leave one cell's modulus a fifth too high. The moduli are Voigt's averages, an upper bound. Neighbours are counted within 1.32 times the cation's usual distance to its three nearest anions, and their means are over the cations. The mean bond length averages each kind of bond's median. The formation energy is from the elements' crystals and molecules, whose runs had their own cutoff and k-meshes, with no correction. The electrons' responses are plain r²SCAN's. The spectrum is of independent electrons on a finer mesh, with the empty bands raised by HSE06's shift. Tauc's line is fitted where α is 30,000 to 200,000 per cm, and no gap is given where it ends well below the cells' lowest transitions. The index is at 633 nm, from ε∞ in a finite field, with that spectrum's dispersion.", "check_against_measurements": {"summary": "Against measurements on dense films and bulk glasses of oxides and oxynitrides, this method's mean error, and its root-mean-square error in a change, were: density 1% low and 5% (45 cases); Young's modulus 18% low and 21% (29 cases); index 1% high and 3% (34 cases); dielectric constant κ 3% low and 37% (76 cases); Tauc gap 13% low and 23% (31 cases, and 1 with no value). Over amorphous materials of all sorts, they were 1% high and 2% for 50 bond lengths, and 1% high and 13% for 53 coordination numbers. No formation energy or thermal conductivity was compared.", "properties": {"density": {"bar": "met", "least_change_taken_as_resolved": "12%"}, "Young's modulus": {"bar": "missed, with an error in a change of 21% (23% among films), against a bar of 11% and 64% for predicting no change", "least_change_taken_as_resolved": "26%"}, "refractive index": {"bar": "missed, with an error in a change of 4.1% among films, against a bar of 3.5% and 19% for predicting no change", "least_change_taken_as_resolved": "7%"}, "dielectric constant κ": {"bar": "missed, with an error in a change of 37% (45% among films), against a bar of 15% and 90% for predicting no change", "least_change_taken_as_resolved": "57%"}, "Tauc gap": {"bar": "missed, with an error in a change of 23%, against a bar of 9% and 39% for predicting no change", "least_change_taken_as_resolved": "26%"}, "mean bond length": {"bar": "missed, with an error in a change of 2.7% among films, against a bar of 2% and 22% for predicting no change", "least_change_taken_as_resolved": "4%"}, "mean coordination number": {"bar": "missed, with an error in a change of 13% (15% among films), against a bar of 10% and 69% for predicting no change", "least_change_taken_as_resolved": "17%"}}}, "atoms_in_the_cell": {"Al": 31, "Nb": 7, "O": 64}, "density_g_per_cm3": 3.531, "youngs_modulus_gpa": 141.635, "mean_coordination": 4.842, "mean_bond_length_angstrom": 1.86, "formation_energy_ev_per_atom": -3.139, "static_dielectric_constant": 9.936, "refractive_index": 1.794, "tauc_gap_ev": 4.66, "bulk_modulus_gpa": 105.791, "shear_modulus_gpa": 55.462, "electronic_dielectric_constant": 3.133, "hse06_gap_between_levels_at_gamma_ev": 4.295, "failures": [], "structure_from_the_learned_potential": {"cubic_cell_side_angstrom": 10.593, "positions_angstrom": {"Al": [[3.164, 0.389, 2.084], [2.883, 6.186, 0.162], [9.306, 6.348, 5.419], [2.729, 4.544, 7.182], [5.376, 10.202, 0.806], [9.587, 1.055, 7.126], [9.112, 5.797, 8.462], [7.324, 5.853, 3.521], [1.01, 10.34, 4.117], [9.893, 8.052, 2.866], [2.498, 9.121, 10.387], [8.062, 3.339, 5.174], [7.231, 3.187, 7.971], [7.333, 0.265, 8.896], [3.491, 7.648, 7.765], [5.876, 1.41, 3.417], [10.555, 7.32, 0.18], [1.683, 4.997, 4.279], [7.194, 3.227, 2.032], [0.029, 0.003, 10.008], [2.147, 7.877, 2.567], [9.466, 8.52, 7.894], [0.511, 4.541, 9.732], [5.482, 2.35, 10.116], [7.708, 4.874, 10.58], [6.351, 9.091, 7.149], [5.202, 1.73, 6.838], [5.46, 7.238, 9.473], [2.3, 2.475, 9.906], [3.6, 3.435, 1.902], [0.275, 3.38, 6.767]], "Nb": [[2.002, 0.208, 7.544], [1.599, 7.656, 5.663], [0.414, 2.518, 2.206], [7.084, 7.807, 1.173], [8.078, 9.516, 4.671], [4.897, 3.81, 4.681], [8.633, 0.511, 1.534]], "O": [[5.605, 2.647, 8.411], [2.454, 2.0, 2.183], [7.074, 9.676, 1.46], [2.723, 9.101, 8.615], [7.767, 9.207, 8.238], [2.939, 7.789, 0.966], [0.376, 8.198, 6.894], [0.403, 6.046, 5.171], [3.495, 1.187, 7.393], [8.959, 7.681, 1.236], [0.723, 9.013, 10.511], [0.676, 4.105, 3.086], [9.186, 9.749, 2.898], [6.015, 0.644, 10.089], [2.175, 3.82, 8.718], [1.567, 10.525, 5.768], [6.067, 0.22, 7.34], [1.222, 6.112, 10.19], [5.526, 8.537, 0.053], [3.256, 4.146, 3.785], [4.952, 1.793, 4.998], [4.855, 0.261, 2.471], [5.863, 5.324, 4.372], [0.584, 7.318, 1.959], [6.761, 6.418, 10.33], [2.407, 6.76, 3.926], [8.427, 5.003, 4.742], [6.845, 8.519, 5.594], [6.75, 3.387, 0.225], [8.241, 1.678, 8.196], [10.577, 0.726, 1.086], [9.43, 2.661, 6.013], [7.606, 4.996, 1.951], [0.642, 1.762, 7.38], [9.112, 10.365, 5.934], [9.075, 2.539, 1.882], [7.002, 1.418, 1.847], [0.942, 3.189, 0.265], [7.151, 2.852, 3.807], [10.378, 4.566, 8.016], [9.454, 5.119, 10.331], [3.542, 10.327, 0.493], [4.218, 4.0, 6.424], [3.855, 6.59, 9.327], [8.795, 6.851, 6.999], [9.616, 7.376, 9.242], [7.003, 0.222, 4.163], [5.298, 7.9, 7.858], [6.748, 3.118, 6.302], [1.638, 0.84, 9.521], [8.7, 7.393, 4.052], [5.173, 3.011, 2.602], [0.342, 1.28, 3.63], [8.699, 0.113, 10.272], [3.357, 4.969, 1.204], [6.452, 7.275, 2.753], [2.23, 9.731, 2.918], [3.181, 8.49, 6.169], [3.869, 2.567, 0.139], [10.249, 10.234, 8.25], [7.671, 4.719, 8.645], [1.626, 4.001, 5.877], [0.43, 8.65, 4.237], [2.549, 6.295, 7.03]]}}, "structure_relaxed_by_dft": {"cubic_cell_side_angstrom": 10.57, "positions_angstrom": {"Al": [[3.155, 0.441, 2.104], [2.869, 6.152, 0.197], [9.351, 6.334, 5.373], [2.699, 4.652, 7.194], [5.359, 10.198, 0.809], [9.559, 1.03, 7.055], [9.083, 5.738, 8.432], [7.392, 5.881, 3.464], [0.873, 10.347, 4.006], [9.857, 8.024, 2.809], [2.436, 9.13, 10.462], [8.151, 3.391, 5.102], [7.18, 3.192, 7.846], [7.299, 0.235, 8.855], [3.468, 7.634, 7.822], [5.878, 1.432, 3.462], [10.523, 7.261, 0.183], [1.752, 5.052, 4.323], [7.117, 3.221, 2.03], [0.018, 0.005, 9.989], [2.137, 7.881, 2.568], [9.425, 8.455, 7.892], [0.511, 4.506, 9.701], [5.438, 2.343, 10.015], [7.69, 4.824, 10.547], [6.355, 8.945, 7.147], [5.024, 1.453, 6.891], [5.426, 7.16, 9.477], [2.292, 2.417, 9.834], [3.596, 3.511, 2.112], [0.337, 3.303, 6.775]], "Nb": [[1.925, 10.497, 7.482], [1.598, 7.843, 5.629], [0.411, 2.598, 2.184], [7.068, 7.793, 1.132], [8.032, 9.444, 4.634], [5.03, 3.891, 4.851], [8.62, 0.544, 1.505]], "O": [[5.568, 2.554, 8.258], [2.469, 2.057, 2.236], [7.069, 9.665, 1.408], [2.664, 8.979, 8.736], [7.753, 9.133, 8.242], [2.925, 7.767, 0.982], [0.372, 8.206, 6.919], [0.485, 6.154, 5.156], [3.371, 1.005, 7.369], [8.95, 7.663, 1.212], [0.663, 8.982, 10.547], [0.763, 4.167, 3.075], [9.181, 9.754, 2.87], [5.99, 0.641, 10.038], [2.144, 3.8, 8.666], [1.429, 10.325, 5.657], [6.01, 0.073, 7.349], [1.224, 6.074, 10.168], [5.489, 8.499, 0.051], [3.332, 4.205, 3.883], [5.017, 1.838, 5.124], [4.842, 0.292, 2.502], [5.961, 5.368, 4.351], [0.594, 7.241, 1.972], [6.758, 6.387, 10.299], [2.488, 6.885, 3.988], [8.579, 4.996, 4.577], [6.829, 8.422, 5.577], [6.68, 3.367, 0.201], [8.155, 1.637, 8.068], [10.565, 0.744, 1.088], [9.441, 2.645, 5.995], [7.578, 4.979, 1.912], [0.67, 1.643, 7.278], [9.057, 10.297, 5.904], [9.06, 2.579, 1.814], [6.984, 1.419, 1.835], [0.947, 3.15, 0.242], [7.221, 2.782, 3.805], [10.348, 4.507, 7.993], [9.443, 5.079, 10.317], [3.528, 10.318, 0.53], [4.247, 4.252, 6.486], [3.834, 6.483, 9.321], [8.8, 6.798, 6.955], [9.596, 7.311, 9.215], [6.944, 0.169, 4.153], [5.277, 7.796, 7.856], [6.822, 3.514, 6.2], [1.616, 0.77, 9.47], [8.68, 7.374, 4.012], [5.209, 3.036, 2.674], [0.287, 1.361, 3.613], [8.679, 0.164, 10.21], [3.358, 4.957, 1.257], [6.459, 7.297, 2.732], [2.159, 9.746, 2.868], [3.12, 8.754, 6.407], [3.845, 2.528, 0.067], [10.226, 10.171, 8.225], [7.649, 4.663, 8.645], [1.635, 4.04, 5.893], [0.365, 8.631, 4.176], [2.529, 6.404, 6.957]]}}, "run_times": ["melt and quench on the learned potential PET-MAD-S 1.6 (with VASP's single points, to correct its pressure), 6 runs (97 to 102 atoms): 5,188 to 11,031 s each on 4 vCPUs (AMD EPYC).", "r²SCAN+rVV10 relaxation in VASP, 6 runs (97 to 102 atoms): 306 to 695 s each on 16 vCPUs (AMD EPYC, Intel Xeon).", "r²SCAN response to a field in VASP, 4 runs (97 to 102 atoms): 1,203 to 1,740 s each on 16 vCPUs (AMD EPYC, Intel Xeon).", "r²SCAN+rVV10 force constants in VASP, 4 runs (97 to 102 atoms): 361 to 715 s each on 16 vCPUs (AMD EPYC, Intel Xeon).", "r²SCAN+rVV10 elastic constants in VASP, 6 runs (97 to 102 atoms): 620 to 3,235 s each on 16 vCPUs (AMD EPYC, Intel Xeon).", "HSE06 levels in VASP, 4 runs (97 to 102 atoms): 117 to 193 s each on 16 vCPUs (AMD EPYC).", "r²SCAN optical spectrum in VASP, 4 runs (97 to 102 atoms): 390 to 905 s each on 16 vCPUs (AMD EPYC, Intel Xeon)."]}